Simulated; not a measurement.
{"step": "Ni(tmeda)Cl* + AlH3Cl* → NiH(tmeda)Cl* + AlH2Cl*", "abbreviations": {"tmeda": "tetramethylethylenediamine, C6H16N2"}, "face": "NiAl(110)", "about": "Part of a network of reactions for the thermal atomic layer deposition of NiAl on itself. The slab was cut from the crystal at rev-vdW-DF2's lattice (a = 2.881 Å), and is 6.2 Å thick, with its lowest 50% of atoms held and Al and Ni outermost. In rev-vdW-DF2 it had the lowest surface energy of 8 endings of 5 low-index faces that aren't polar, each in its smallest cell, at chemical potentials midway between those of the film's equilibria with its two neighbouring solids. In rev-vdW-DF2's tests of this slab with Cl, CO and an adatom, a finer k-mesh than the energies' moved an energy of adsorption by up to 0.02 eV (1.2%), a wider cell (where the site was the same) by 0.01 eV (1.1%), and more held layers by 0.04 eV (2.9%), where the percentages are of those energies' mean size.", "method": "Plane-wave PAW DFT in our DFT code. rev-vdW-DF2 made the structures and vibrations, from starts that learned potentials proposed, and r²SCAN+rVV10, optB88-vdW and RPBE are single points on those structures. optB88-vdW is close kin to rev-vdW-DF2, so their agreement shows little, and RPBE has no dispersion, so it binds large fragments too weakly. A star marks what is adsorbed. Each fragment is alone in its cell on a clean face, where a film that grows is crowded and rough. Energies are electronic, with no zero-point energy unless they say so. The slab is Al56Ni56, with its lowest 56 atoms held, in a cell of 1.64 nm² by 25 Å, with a dipole correction. Its k-mesh is 2×2 shifted for structures and 3×3 for energies, which are extrapolated from a Gaussian smearing of 0.2 eV. Each energy had a search for lower electronic states. rev-vdW-DF2's also tested for a magnet, and the other methods have spin only where it found one. Wavenumbers are with the slab held still, so by the reduced mass the stretch of a bond to one of its atoms is too low, by up to about half where that atom is much the lighter. Reactants and products are each at their lowest found, and apart, from runs that aren't among those timed here. Atoms count as bonded within 1.22 times the sum of their covalent radii plus 0.1 Å, and hollows of different stacking aren't told apart.", "search": "The learned potential PET-MAD began 36 scans and 80 guesses with the bonds half made, and refined the lowest. Another learned potential climbed from 32 copies of the lowest tops. DFT tried 1 of the lowest paths, and a lower one may exist. Moves between sites and conformers are taken to be faster than the step. One calculator jumped between all these structures, which is the likely cause of any warning on its trajectory's energy.", "known_errors": ["Against 15 barriers of small molecules on Ru, Rh, Ir and NiAl, derived from measurements (three are those of functionals that match molecular beams, one of them RPBE), the mean absolute error was 0.41 eV (46% of the mean size) in rev-vdW-DF2, 0.50 (55%) in r²SCAN+rVV10, 0.35 (39%) in optB88-vdW and 0.16 (18%) in RPBE. On average rev-vdW-DF2 put the 7 from the gas 0.56 eV (77%) too low, the 5 splittings on the surface 0.29 eV (31%) too low and the 3 recombinations 0.28 eV (22%) too high. In rev-vdW-DF2, 29 differences between them of over 0.2 eV (0.87 on average) were 58% off, and 86% had the right sign. So rev-vdW-DF2 missed our pass mark (0.2 eV and 25%, with differences under 50% off and 85% right in sign). RPBE met it. Trends between faces are barely tested. No measured case had a halogen, a precursor or a large ligand, or was on Mo or a silicide.", "In all 26 whole reactions that were checked against tabulated enthalpies (of metal halides, carbonyls and RuO₄), all four methods put the way from the gaseous precursor to the film too far uphill, by a mean 1.6 to 1.9 eV a molecule (47% to 57% of the mean size). Their spread doesn't show this error, and how it's shared among the steps is unknown.", "A random 162 steps were searched again on PET-MAD alone, about three times as hard and from another seed. In rev-vdW-DF2 its top was over 0.1 eV lower (about 14% of a typical barrier) in 24, and that much higher in 11. Only 10 of the lower ones were converged saddles that lead to the products, and those were at most 0.5 eV lower.", "As a test of the program alone, VASP made r²SCAN+rVV10 single points on the same structures for 1099 steps of smaller fragments without spin. Its barriers differed from our DFT code's by a mean 0.004 eV (0.6% of their mean size), and by at most 0.03."], "outcome": "On the lowest proposed path DFT couldn't converge this step's saddle, so the barrier is only an estimate, which may be too high or too low. The top is no stationary point: DFT relaxed it with its reacting coordinates held where PET-MAD's path was highest, and with springs on any other bond within the adsorbate that was about to part. Its distances from the slab were held too, as a first relaxation slid away from that point or was otherwise unsound. ", "reaction_energy_eV": {"rev-vdW-DF2": -0.24, "r²SCAN+rVV10": -0.24, "optB88-vdW": -0.25, "RPBE": -0.35, "range": "0.11 eV, 41% of their mean size (0.01 eV without RPBE)", "signs": "agree"}, "in_rev-vdW-DF2": {"apart": {"Ni(tmeda)Cl*": "Ni to 2 Al and 2 Ni; N to 1 Al; Cl to 1 Ni", "AlH3Cl*": "Al to 2 Al and 2 Ni; H to 1 Ni (×2); H to 1 Al", "AlH2Cl*": "Al to 2 Al and 2 Ni; H to 1 Ni; H to 1 Al", "NiH(tmeda)Cl*": "Ni to 1 Al and 2 Ni; Cl to 1 Al; H to 1 Ni"}, "at_the_top": {"bonds_to_the_slab_Å": {"Al27–Ni(s)": [2.22, 2.85], "Al27–Al(s)": [2.81, 2.89], "H29–Ni(s)": [1.7], "H30–Ni(s)": [1.58], "H30–Al(s)": [2.01]}, "own_bonds_Å": {"Ni1–N6": 1.98, "C2–N6": 1.48, "N6–C7": 1.49, "N6–C11": 1.48, "C11–C14": 1.51, "Ni1–N17": 2.12, "C14–N17": 1.48, "N17–C18": 1.48, "N17–C22": 1.47, "Ni1–Cl26": 2.29, "Ni1–Al27": 2.6, "Cl26–Al27": 2.32, "Al27–Cl28": 2.25, "Ni1–H29": 1.69, "Al27–H29": 1.91, "Al27–H30": 1.91, "Ni1–H31": 1.45, "Al27–H31": 1.89}, "bader_charge_e": 0.32, "bader_charges_e": {"Ni1": 0.56, "C2": 0.27, "N6": -0.91, "C7": 0.29, "C11": 0.3, "C14": 0.31, "N17": -0.96, "C18": 0.28, "C22": 0.31, "Cl26": -0.7, "Al27": 2.11, "Cl28": -0.76}, "work_function_eV": {"clean": 4.87, "with_it": 3.34}, "d_band_centre_of_the_bonded_atoms_when_clean_eV": -1.54, "largest_move_of_a_slab_atom_Å": 0.44, "wavenumbers_cm-1": "88i 67i 26 38 40 55 69 83 89 107 116 130 150 164 185 202 215 238 247 257 271 278 288 293 309 319 348 379 397 410 432 436 459 499 581 594 694 761 792 883 926 943 981 983 1004 1030 1049 1078 1080 1107 1143 1150 1170 1194 1224 1232 1267 1273 1293 1337 1369 1385 1388 1411 1414 1417 1423 1428 1429 1433 1440 1444 1448 1448 1456 1457 1971 2893 2899 2901 2904 2913 2917 2973 2989 2992 2996 3007 3019 3032 3034 3050 3057", "structure_Å": "Ni1 0.00 0.00 3.45; C2 2.67 -1.04 3.16; H3 2.32 -1.80 2.45; H4 3.61 -1.40 3.63; H5 2.87 -0.11 2.61; N6 1.64 -0.82 4.19; C7 1.40 -2.12 4.88; H8 0.60 -2.01 5.62; H9 1.08 -2.87 4.14; H10 2.32 -2.47 5.36; C11 2.12 0.16 5.19; H12 1.50 0.05 6.09; H13 3.16 -0.07 5.47; C14 2.02 1.58 4.67; H15 2.66 1.72 3.79; H16 2.36 2.30 5.44; N17 0.62 1.86 4.25; C18 0.58 3.00 3.31; H19 0.86 3.94 3.82; H20 -0.43 3.10 2.89; H21 1.28 2.82 2.49; C22 -0.26 2.14 5.40; H23 -1.27 2.34 5.03; H24 -0.30 1.28 6.08; H25 0.10 3.03 5.95; Cl26 -2.18 0.56 3.04; Al27 -1.56 -1.34 1.87; Cl28 -2.12 -2.96 3.33; H29 0.08 -0.37 1.80; H30 -2.68 -2.53 0.87; H31 -0.43 -1.39 3.38; Al(s) -1.67 0.60 -0.15; Al(s) -3.86 -1.09 0.12; Ni(s) 0.57 -0.51 0.17; Ni(s) -1.64 -2.06 -0.23"}}, "notes": ["Whatever has over nine atoms other than H is in a wider cell than the rest. Each energy is taken against its own cell's clean slab.", "Past the top further bonds part, to give NiH(tmeda)* + AlHCl2* + H*, so the path doesn't end at the equation's products, and any backward rate follows only from detailed balance."], "run_times": ["a search for a fragment's poses with the learned potential PET-MAD (138 atoms): 1,000 s on 16 vCPUs (AMD EPYC).", "a search for a step's saddles with the learned potential PET-MAD (143 atoms): 6,244 s on 16 vCPUs (Intel Xeon).", "rev-vdW-DF2 search for a saddle and its ends in our DFT code, with the learned potential PET-MAD choosing the steps (143 atoms): 6,881 s on 16 vCPUs (Intel Xeon).", "rev-vdW-DF2 relaxation of a slab in our DFT code (112 atoms): 39 s on 16 vCPUs (AMD EPYC).", "rev-vdW-DF2 single point on a slab in our DFT code, with a search for lower electronic states, 3 runs (112 to 143 atoms): 30 to 740 s each on 16 vCPUs (AMD EPYC).", "r²SCAN+rVV10 single point on a slab in our DFT code, with a search for lower electronic states, 2 runs (112 to 143 atoms): 181 to 230 s each on 16 vCPUs (AMD EPYC).", "optB88-vdW single point on a slab in our DFT code, with a search for lower electronic states, 2 runs (112 to 143 atoms): 49 to 88 s each on 16 vCPUs (AMD EPYC).", "RPBE single point on a slab in our DFT code, with a search for lower electronic states, 2 runs (112 to 143 atoms): 39 to 72 s each on 16 vCPUs (AMD EPYC).", "searches for saddles and their ends with a learned potential, and not DFT (143 atoms): 34 s on one shared H100.", "rev-vdW-DF2 relaxation of a held top in our DFT code, with the learned potential PET-MAD choosing the steps (143 atoms): 442 s on 16 vCPUs (Intel Xeon).", "rev-vdW-DF2 force constants of an adsorbate by finite differences in our DFT code, 6 runs (143 atoms): 877 to 1,961 s each on 16 vCPUs (AMD EPYC, Intel Xeon)."]}